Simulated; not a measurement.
{"series": "The resistivity of Pd in place of an atom in conductors for wiring", "what_changes": "the conductor, and the site in a compound", "about": "These values are gathered from the members' own records, and the series may have further members that aren't given here. A pair of members is compared in the methods that have both. The methods disagree on it if two put it in opposite orders, each by more than any stated margin, and it's otherwise too close to tell if one is within that margin. Signs are counted likewise. A percentage is null where the mean size is within the margin. Agreement between methods doesn't show that they're right.", "quantities": [{"quantity": "the added resistivity in the dilute limit, in µΩ·cm per at.%, as a mean over directions", "methods_and_checks": ["The cold residual resistivity of a lone relaxed defect, by plane-wave PAW DFT, with no spin–orbit coupling. This method passed its lab check on elemental metals. The main method differed from the measured residual resistivities of 67 solutes and vacancies, in 12 elemental metals, by 30% on average, where our limit for passing is 35%. The 6 vacancies were off by a factor of 1.6 on average (5 too high), and the 12 solutes in cobalt by a factor of 1.6 on average (11 too low). The worst was a magnetic solute, too low by a factor of 4.9 in r²SCAN, but within a quarter in three other functionals. The main method differed from 6 less certain values, among them Ru's only two, by a factor of 2.3 on average. We found no measurement for Rh, Ir or a compound."], "members": [{"member": "Cu: Pd on the Cu site", "r²SCAN": 0.774, "PBEsol": 0.814, "RPBE": 0.771, "LAK": 0.727}, {"member": "Al3Sc: Pd on the Al site", "r²SCAN": 11.6, "PBEsol": 11.3, "RPBE": 10.7, "LAK": 11.9}, {"member": "Al3Sc: Pd on the Sc site", "r²SCAN": 22.3, "PBEsol": 22.6, "RPBE": 21.5, "LAK": 21.9}, {"member": "CoSi2: Pd on the Co site", "r²SCAN": 4.22, "PBEsol": 3.64, "RPBE": 3.99, "LAK": 5.04}, {"member": "CoSi2: Pd on the Si site", "r²SCAN": 26.3, "PBEsol": 25.8, "RPBE": 25.9, "LAK": 26.6}, {"member": "CuAl2: Pd on the Al site", "r²SCAN": 7.21, "PBEsol": 6.56, "RPBE": 6.12, "LAK": 7.42}, {"member": "CuAl2: Pd on the Cu site", "r²SCAN": 1.29, "PBEsol": 1.17, "RPBE": 1.07, "LAK": 1.31}, {"member": "Ir: Pd on the Ir site", "note": "Spin–orbit coupling, which these values lack, raises the small cell's by 18%.", "r²SCAN": 1.55, "PBEsol": 1.45, "RPBE": 1.51, "LAK": 1.76}, {"member": "Mo: Pd on the Mo site", "r²SCAN": 6.81, "PBEsol": 6.69, "RPBE": 6.86, "LAK": 7.08}, {"member": "NiAl: Pd on the Al site", "r²SCAN": 4.52, "PBEsol": 4.49, "RPBE": 4.41, "LAK": 4.58}, {"member": "NiAl: Pd on the Ni site", "note": "The small cell's value is 30% lower, so the large one's may not have converged.", "r²SCAN": 0.283, "PBEsol": 0.271, "RPBE": 0.262, "LAK": 0.305}, {"member": "NiSi: Pd on the Ni site", "r²SCAN": 1.0, "PBEsol": 0.961, "RPBE": 0.928, "LAK": 1.03}, {"member": "NiSi: Pd on the Si site", "r²SCAN": 12.4, "PBEsol": 11.9, "RPBE": 12.1, "LAK": 12.9}, {"member": "Rh: Pd on the Rh site", "r²SCAN": 0.668, "PBEsol": 0.633, "RPBE": 0.668, "LAK": 0.731}, {"member": "Ru: Pd on the Ru site", "r²SCAN": 2.21, "PBEsol": 2.14, "RPBE": 2.23, "LAK": 2.38}, {"member": "RuAl: Pd on the Al site", "note": "In r²SCAN it lies 1.4 eV above two separate defects, Pd on the Ru site and Ru on the Al site, so it's probably only metastable against parting into those.", "r²SCAN": 7.28, "PBEsol": 7.26, "RPBE": 7.43, "LAK": 7.4}, {"member": "RuAl: Pd on the Ru site", "r²SCAN": 1.98, "PBEsol": 1.92, "RPBE": 2.05, "LAK": 2.16}, {"member": "Ta: Pd on the Ta site", "r²SCAN": 3.04, "PBEsol": 2.89, "RPBE": 3.07, "LAK": 3.54}, {"member": "TiSi2: Pd on the Si site", "r²SCAN": 31.2, "PBEsol": 31.5, "RPBE": 30.9, "LAK": 30.8}, {"member": "TiSi2: Pd on the Ti site", "r²SCAN": 39.4, "PBEsol": 39.0, "RPBE": 38.8, "LAK": 39.6}, {"member": "Al: Pd on the Al site", "r²SCAN": 2.48, "PBEsol": 2.25, "RPBE": 2.15, "LAK": 2.47}, {"member": "Co: Pd on the Co site"}, {"member": "Nb: Pd on the Nb site", "r²SCAN": 2.57, "PBEsol": 2.51, "RPBE": 2.58, "LAK": 2.72}, {"member": "W: Pd on the W site", "r²SCAN": 9.49, "PBEsol": 8.72, "RPBE": 9.39, "LAK": 13.7}, {"member": "Ag: Pd on the Ag site", "r²SCAN": 0.401, "PBEsol": 0.442, "RPBE": 0.416, "LAK": 0.357}, {"member": "Au: Pd on the Au site", "r²SCAN": 0.377, "PBEsol": 0.34, "RPBE": 0.404, "LAK": 0.509}, {"member": "Ni: Pd on the Ni site"}, {"member": "Pt: Pd on the Pt site"}, {"member": "V: Pd on the V site"}]}]}